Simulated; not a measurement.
{"formula": "ScHf3Ti2", "space_group": "P-62m", "property": "magnetic moments under pressure", "method": {"name": "r²SCAN, from cells of slightly less and more volume with the shape and atoms relaxed, at 0 K", "program": "dft", "known_error": "In our tests of r²SCAN on three strongly magnetic metals, the net moment's fall with pressure was within 12% of the measured one in two of them, but three times too small in YFe₂, and in 29 crystals whose d ln m/d ln V was 1 or more, another meta-GGA found no magnetic order in half, and typically differed by a factor of two in the rest."}, "notes": ["The values leave out spin–orbit coupling."], "caution": "The crystal's structure or ground state is in some doubt; see the notes after the results.", "structure": {"cell": {"a": 5.455, "c": 4.914}, "sites": [["Sc", "1a", 0, 0, 0], ["Hf", "3g", 0.348, 0, 0.5], ["Ti", "2c", "1/3", "2/3", 0]], "relaxed_in": "r²SCAN", "starting_structure": "a calculated one from the Open Quantum Materials Database"}, "values": {"log_moment_slope_with_log_volume": 5.41, "hydrostatic_bulk_modulus_GPa": 91.3}, "ground_state": {"method": "r²SCAN", "program": "dft", "energy_above_hull_meV_per_atom": 49, "magnetic_order": "antiferromagnetic"}, "notes_on_the_results": {"notes": ["With 2% less and more volume (steps of 0.02 in ln V), and the shape and atoms relaxed, in the same magnetic order, the pressure changes by +1.86 and −1.80 GPa, which is a bulk modulus of 91.3 GPa. Each 1% of volume changes a by 0.32% and c by 0.35%.", "The integral of the spin density's size, which is 0.49 μB per atom, changes by −12.79% when squeezed and by +8.85% when stretched, so d ln m/d ln V is 5.41.", "The remaining notes are on the crystal's structure and ground state.", "DFT often gives a metal weak moments that the real one lacks, so this one's may not be real."]}, "run_times": {"this_property": ["r²SCAN relaxation in a fixed cell, 7 runs (6 atoms, 810 k-points, spin-polarised): from 15 s (1 step) to 50 s (3 steps) on 16 vCPUs, summing to 4.2 min."]}}